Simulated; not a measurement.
{"formula": "Ce3ONSe2", "space_group": "C2/m", "property": "a calculation that gave no result", "of": {"calculation": "an absorption spectrum", "settings": {"gap": "HSE06", "wavelength": 589, "thickness": 500}}, "method": {"name": "an absorption spectrum, for the crystal as relaxed in r²SCAN", "program": "dft"}, "notes": ["The remaining notes are on the crystal's structure and ground state.", "r²SCAN leaves the 4f electron of trivalent Ce at the Fermi level, which can make an insulator a metal. A partly filled 4f shell has several states in r²SCAN, and a calculation can end in one that is up to 0.1 eV per atom above the lowest.", "Beside the open 4f shell of trivalent Ce, Eu or Yb, the gap in r²SCAN usually opens at the 4f levels, and was 4 to 8 times too narrow in our tests on five oxides.", "r²SCAN can choose the wrong magnetic order, or give one to a crystal that really has none."], "caution": "The crystal's structure or ground state is in some doubt; see the notes after the results.", "structure": {"cell": {"a": 15.909, "b": 4.089, "c": 9.806, "beta": 91.86}, "sites": [["Ce", "4i", 0.0222, 0, 0.2779], ["Ce", "4i", 0.2116, 0, 0.6729], ["Ce", "4i", 0.3869, 0, 0.0437], ["O", "4i", 0.4764, 0, 0.8506], ["N", "4i", 0.1098, 0, 0.8215], ["Se", "4i", 0.2015, 0, 0.1581], ["Se", "4i", 0.384, 0, 0.4981]], "relaxed_in": "r²SCAN", "starting_structure": "a guess, made by putting other elements into another crystal's structure, and relaxing or resizing it with learned potentials"}, "ground_state": {"method": "r²SCAN", "program": "dft", "energy_above_hull_meV_per_atom": 2, "magnetic_order": "ferromagnetic", "kind_of_order_is_decided_in_this_method": false}, "notes_on_the_results": {"notes": ["It stopped with an error.", "The remaining notes are on the crystal's structure and ground state.", "One structure of this formula that might lie lower, Ce₃ONSe₂ (from the Materials Project, space group Cm, with 21 atoms in its primitive cell), went uncalculated, so the energy above the hull may be too low.", "The magnetic order is undecided, since an order that lay near or below parallel spins in rougher runs has no final run on this structure.", "A distortion to a lower symmetry shifts atoms by up to 0.01 Å, which is averaged out in the structure that is given."]}, "run_times": {"this_calculation": ["r²SCAN single point with independent-particle optics, with its SCF unconverged, 4 runs (14 atoms, 135 k-points, spin-polarised): from 6.2 min (1 k-point for the optics, 90 empty bands) to 13 min (132 empty bands) on 16 vCPUs (Intel Xeon), summing to 40 min.", "r²SCAN single point with independent-particle optics, stopped by an error (14 atoms, 135 k-points, 132 empty bands, spin-polarised): 12 min on 32 vCPUs (Intel Xeon).", "r²SCAN single point with independent-particle optics (14 atoms, 135 k-points, 1 k-point for the optics, 90 empty bands, spin-polarised): 18 min on 32 vCPUs (Intel Xeon).", "Together these used 27 vCPU-hours."]}}